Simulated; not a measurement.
{"material": "Zr4Al3", "space_group": "P6/mmm (191)", "method": "Plane-wave PAW DFT in our DFT code, on a perfect, fully ordered crystal, which may really be disordered, or stable only at another pressure or temperature. The main method, r²SCAN, relaxed it at 0 K within its space group, and searched its primitive cell for a lower electronic or magnetic state. Its Fermi surface is in r²SCAN, PBEsol, LAK (the meta-GGA of Lebeda, Aschebrock and Kümmel), HSE06 and r²SCAN with spin–orbit coupling, all from that structure and any moments, with no further search. Spin–orbit coupling is left out unless it's named. The interpolated bands were cut into sheets at a row of energies, for a thermal mean at 295 K, and Chambers's formula was summed over the electrons' semiclassical orbits on them, without magnetic breakdown. Except in any section on phonons, the scattering isn't calculated. Every state is assumed to have either the same mean free path λ or the same relaxation time, whose size then cancels from the weak-field Hall coefficient. In r²SCAN with spin–orbit coupling the sheets are the program's coarser ones, since the run with the usual ones failed. The Hall tensors for assumed scattering in r²SCAN with spin–orbit coupling, at 295 K, and any bands' parts of them, come instead from further runs, in which our own code summed the weak-field limit of Chambers's formula over the sheets' triangles, with no orbits. Those sheets were cut at the usual accuracy, though in r²SCAN with spin–orbit coupling without the program's optional refinement.", "definitions": "The Hall tensor R is that of E = (R B) × J, and is negative for electrons. Its mean is a third of its trace. The Hall density is 1/|eR|, from that mean, and counts the carriers only for a single round pocket. ρλ is the resistivity times an equal path, and its mean is that of the mean conductivity. The Hall mobility is the size of the mean R over the mean resistivity, so in an anisotropic metal it mixes directions. It's left out where the anisotropy is extreme, or puts it above the mobility for every choice of axes. The ballistic conductance is per area of the named plane. x lies along a, y in the plane of a and b, and z at right angles to both.", "tests": "Our tests, as shares of a Hall tensor's largest component (or of 0.5e-10 m³/C, if that is more), for assumed scattering: in the main method, finer meshes and sheets moved about 4,000 metals' tensors at 0 K by a median 0.3%, about one in 100 by over 10%, and the worst by 56%. Our own sum over the triangles stands in for the orbits where the usual sheets failed, where ρλ differs over tenfold between directions, or where the tensors at 0 and 295 K lie very far apart. In PBEsol, VASP with BoltzTraP2 repeated 131 cells of up to 8 atoms within a median 2.5% for equal paths and 5% for equal times, though a tenth were over about 20% off, and the worst 73%. The finer settings moved the mean transverse magnetoresistance at 100 T nm by a median 0.3% of itself and up to 20%, where it's over 0.001%. HSE06's k-mesh is twice as coarse as the others', and neither it nor the phonons' meshes were tested.", "lab_check": "Our Hall coefficients missed their lab check, which was fixed beforehand for equal paths. In 15 nonmagnetic compounds at room temperature, two of them silicides and none an aluminide, the main method's differed from the measured ones by a median 59%, with one sign wrong, and 5 of 14 elements' signs were wrong too. For equal times the compounds' differed by 57%, with no sign wrong. With the phonons' own scattering they differed by 39%, with no sign wrong, in the 14 that gave a value. Most of the measurements are of films or were read off figures, and three doubtful ones were left out. Other studies of three of our worst misses, which we looked for only afterwards, differ from those used by up to tenfold and lie nearer to ours, so these figures may overstate our errors up to twofold.", "series": ["The Al–Zr system: Hall coefficients"], "doubts": ["Some of these results are doubtful; see the notes after them."], "with_the_phonons'_scattering": {"method": "The linearised Boltzmann equation was solved at 295 K, at each functional's own 0 K lattice and without spin–orbit coupling, with harmonic phonons and their couplings from density-functional perturbation theory. It leaves out thermal expansion, anharmonicity, defects and all other scattering. The mean free path is ρλ over the resistivity, averaged over three axes.", "by_method": {"r²SCAN": {"Hall_coefficient_1e-10_m3_C": {"field along a": 0.542, "field along c": 7.05, "mean": 2.71}, "resistivity_uohm_cm": {"along a": 29.8, "along c": 14.8, "mean": 22.2}, "mean_free_path_nm": 7.61, "Hall_mobility_cm2_V_s": 12.0, "cell_lengths_A": [5.443, 5.443, 5.382]}}, "the_resistivity's_lab_check": "This method missed its lab check. At room temperature the main method differed from the measured phonon-limited resistivities of 10 compounds by a factor of 1.6 on average (7 too low). Studies of one compound can differ by 70%. It differed from 16 less certain values, most of which include defects' resistance, by a factor of 1.9 on average (15 too low)."}, "Hall_coefficient_at_295_K_for_assumed_scattering_1e-10_m3_C": {"r²SCAN": {"equal_mean_free_paths": {"field along a": 1.22, "field along c": 6.59, "mean": 3.01}, "equal_relaxation_times": {"field along a": 1.13, "field along c": 7.06, "mean": 3.11}}, "PBEsol": {"equal_mean_free_paths": {"field along a": 1.81, "field along c": 7.06, "mean": 3.56}, "equal_relaxation_times": {"field along a": 2.07, "field along c": 8.19, "mean": 4.11}}, "LAK": {"equal_mean_free_paths": {"field along a": 0.513, "field along c": 5.47, "mean": 2.17}, "equal_relaxation_times": {"field along a": 0.762, "field along c": 6.08, "mean": 2.53}}, "HSE06": {"equal_mean_free_paths": {"field along a": -0.148, "field along c": 5.94, "mean": 1.88}, "equal_relaxation_times": {"field along a": 0.597, "field along c": 6.29, "mean": 2.5}}, "r²SCAN with spin–orbit coupling": {"equal_mean_free_paths": {"field along a": 1.24, "field along c": 6.78, "mean": 3.09}, "equal_relaxation_times": {"field along a": 1.26, "field along c": 6.97, "mean": 3.17}}}, "its_mean_for_equal_paths": {"sign": "All 5 methods with a value have it positive, though they share that assumption.", "range_across_methods_1e-10_m3_C": 1.68, "as_percent_of_their_mean_size": 61.0}, "from_that_mean": {"r²SCAN": {"sign": "as of holes", "Hall_density_1e22_per_cm3": 2.07, "Hall_density_per_atom": 0.409, "Hall_mobility_for_each_nm_of_path_cm2_V_s": 1.75}, "PBEsol": {"sign": "as of holes", "Hall_density_1e22_per_cm3": 1.75, "Hall_density_per_atom": 0.346, "Hall_mobility_for_each_nm_of_path_cm2_V_s": 2.21}, "LAK": {"sign": "as of holes", "Hall_density_1e22_per_cm3": 2.88, "Hall_density_per_atom": 0.568, "Hall_mobility_for_each_nm_of_path_cm2_V_s": 1.17}, "HSE06": {"sign": "as of holes", "Hall_density_1e22_per_cm3": 3.32, "Hall_density_per_atom": 0.654, "Hall_mobility_for_each_nm_of_path_cm2_V_s": 0.975}, "r²SCAN with spin–orbit coupling": {"sign": "as of holes", "Hall_density_1e22_per_cm3": 2.02, "Hall_density_per_atom": 0.399, "Hall_mobility_for_each_nm_of_path_cm2_V_s": 1.79}}, "by_band_in_r²SCAN_for_equal_paths": {"about": "The bands near the Fermi level, upwards in energy, but for those with next to no part. Two that a screw axis sticks together on a face of the zone count as one.", "bands": [{"percent_of_the_conductivity": 6.1, "part_of_the_mean_Hall_coefficient_1e-10_m3_C": 1.48}, {"percent_of_the_conductivity": 29.0, "part_of_the_mean_Hall_coefficient_1e-10_m3_C": 1.53}, {"percent_of_the_conductivity": 51.9, "part_of_the_mean_Hall_coefficient_1e-10_m3_C": 2.9}, {"percent_of_the_conductivity": 13.0, "part_of_the_mean_Hall_coefficient_1e-10_m3_C": -2.9}]}, "magnetoresistance": {"about": "The rise of the resistivity in a field, in % and to no finer than 0.001, for equal paths. It depends only on the field times the path. A mean is over fields and currents along x, y and z. These values have no lab check.", "transverse_mean": {"r²SCAN": {"100 T nm": 1.9, "1000 T nm": 61.0}, "PBEsol": {"100 T nm": 2.0, "1000 T nm": 60.0}, "LAK": {"100 T nm": 1.9, "1000 T nm": 59.0}, "HSE06": {"100 T nm": 1.9, "1000 T nm": 56.0}, "r²SCAN with spin–orbit coupling": {"100 T nm": 1.9, "1000 T nm": 61.0}}, "longitudinal_mean": {"r²SCAN": {"100 T nm": 0.6, "1000 T nm": 13.0}, "PBEsol": {"100 T nm": 0.66, "1000 T nm": 13.0}, "LAK": {"100 T nm": 0.53, "1000 T nm": 13.0}, "HSE06": {"100 T nm": 0.52, "1000 T nm": 13.0}, "r²SCAN with spin–orbit coupling": {"100 T nm": 0.56, "1000 T nm": 13.0}}, "in_r²SCAN_at_100_T_nm": {"field along x": {"current along x": 0.82, "current along y": 1.8, "current along z": 0.88}, "field along y": {"current along x": 1.8, "current along y": 0.82, "current along z": 0.88}, "field along z": {"current along x": 3.0, "current along y": 3.0, "current along z": 0.15}}}, "Fermi_surface": {"r²SCAN": {"rho_lambda_1e-16_ohm_m2": {"along a": 21.8, "along c": 12.1, "mean": 17.2}, "mean_speed_1e5_m_s": 5.45, "ballistic_conductance_1e15_S_m2": {"(0001)": 0.493, "(10-10)": 0.339, "(11-20)": 0.336, "(10-11)": 0.477}}, "PBEsol": {"rho_lambda_1e-16_ohm_m2": {"along a": 20.0, "along c": 11.6, "mean": 16.1}, "mean_speed_1e5_m_s": 4.97, "ballistic_conductance_1e15_S_m2": {"(0001)": 0.523, "(10-10)": 0.37, "(11-20)": 0.367, "(10-11)": 0.506}}, "LAK": {"rho_lambda_1e-16_ohm_m2": {"along a": 24.2, "along c": 12.6, "mean": 18.5}, "mean_speed_1e5_m_s": 5.67, "ballistic_conductance_1e15_S_m2": {"(0001)": 0.47, "(10-10)": 0.307, "(11-20)": 0.305, "(10-11)": 0.448}}, "HSE06": {"rho_lambda_1e-16_ohm_m2": {"along a": 26.5, "along c": 12.5, "mean": 19.3}, "mean_speed_1e5_m_s": 6.61, "ballistic_conductance_1e15_S_m2": {"(0001)": 0.465, "(10-10)": 0.284, "(11-20)": 0.282, "(10-11)": 0.433}}, "r²SCAN with spin–orbit coupling": {"rho_lambda_1e-16_ohm_m2": {"along a": 21.9, "along c": 12.2, "mean": 17.3}, "mean_speed_1e5_m_s": 5.42, "ballistic_conductance_1e15_S_m2": {"(0001)": 0.493, "(10-10)": 0.338, "(11-20)": 0.335, "(10-11)": 0.475}}}, "at_0_K": {"Hall_coefficient_1e-10_m3_C": {"r²SCAN": {"equal_mean_free_paths": {"field along a": 0.886, "field along c": 7.16, "mean": 2.98}, "equal_relaxation_times": {"field along a": 0.754, "field along c": 7.28, "mean": 2.93}}}, "largest_change_of_a_component_with_finer_meshes_and_sheets_in_r²SCAN": {"equal_mean_free_paths": {"1e-10_m3_C": 0.61, "percent_of_the_largest_component": 8.6}, "equal_relaxation_times": {"1e-10_m3_C": 0.15, "percent_of_the_largest_component": 2.1}}}, "copper_calculated_likewise": {"Hall_coefficient_at_295_K_1e-10_m3_C": {"with_the_phonons'_scattering": {"r²SCAN": -0.399, "PBEsol": -0.389, "RPBE": -0.477}, "equal_mean_free_paths": {"r²SCAN": -0.357, "PBEsol": -0.358, "LAK": -0.35, "HSE06": -0.375}, "equal_relaxation_times": {"r²SCAN": -0.452, "PBEsol": -0.453, "LAK": -0.444, "HSE06": -0.472}}, "transverse_magnetoresistance_at_100_T_nm_percent": {"r²SCAN": 0.027, "PBEsol": 0.027, "LAK": 0.027, "HSE06": 0.028}}, "structure_in_r²SCAN": {"conventional_cell": {"lengths_A": [5.4431, 5.4431, 5.382], "angles_deg": [90.0, 90.0, 120.0]}, "primitive_vectors_A": [[5.4431, 0.0, 0.0], [-2.7215, 4.7138, 0.0], [0.0, 0.0, 5.382]], "fractional_sites": [["Zr", 0.0, 0.0, 0.2605], ["Zr", 0.0, 0.0, 0.7395], ["Zr", 0.3333, 0.6667, 0.5], ["Zr", 0.6667, 0.3333, 0.5], ["Al", 0.0, 0.5, 0.0], ["Al", 0.5, 0.0, 0.0], ["Al", 0.5, 0.5, 0.0]]}, "notes_on_the_results": {"doubts": ["At 0 K, finer settings move r²SCAN's Hall tensor for equal paths by over 5% of its largest component."]}, "run_times": ["r²SCAN relaxation of the crystal, with a search for lower electronic states, in our DFT code (7 atoms): 54 s on 16 vCPUs (AMD EPYC).", "r²SCAN Fermi sheets at 295 K, with their orbits in a magnetic field, in our DFT code (7 atoms): 178 s on 16 vCPUs (AMD EPYC).", "r²SCAN Fermi sheets at 0 K, with their orbits in a magnetic field, in our DFT code, 2 runs (7 atoms): 25 to 34 s each on 16 vCPUs (Intel Xeon).", "PBEsol Fermi sheets at 295 K, with their orbits in a magnetic field, in our DFT code (7 atoms): 196 s on 16 vCPUs (Intel Xeon).", "LAK Fermi sheets at 295 K, with their orbits in a magnetic field, in our DFT code (7 atoms): 129 s on 16 vCPUs (Intel Xeon).", "HSE06 Fermi sheets at 295 K, with their orbits in a magnetic field, in our DFT code (7 atoms): 158 s on 16 vCPUs (Intel Xeon).", "r²SCAN with spin–orbit coupling Fermi sheets at 295 K, with their orbits in a magnetic field, in our DFT code, in which at least one calculation stopped for want of memory: 93 s on 16 vCPUs (Intel Xeon).", "r²SCAN with spin–orbit coupling Fermi sheets at 295 K, with their orbits in a magnetic field, in our DFT code (7 atoms): 60 s on 16 vCPUs (Intel Xeon).", "r²SCAN phonons and their Hall coefficient, in our DFT code (7 atoms): 507 s on 32 vCPUs (AMD EPYC).", "r²SCAN with spin–orbit coupling Fermi sheets at 295 K, for the sum over their triangles, in our DFT code (7 atoms): 24 s on 16 vCPUs (AMD EPYC)."]}